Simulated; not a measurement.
{"formula": "CePd2Si2", "space_group": "I4/mmm", "property": "orbital make-up of the electronic states", "method": {"name": "r²SCAN, with Löwdin's projections of the states", "program": "our DFT code", "known_error": "In our tests on 61 crystals, our DFT code and VASP agreed within 0.05 eV on a centre and 1 point on a share nine times in ten, but another choice of orbitals often changes a share by 10 to 60% of itself, and typically moves a centre by 0.1 eV, or by 0.3 for an early metal's d and 0.7 for a metal's p."}, "notes": ["Our DFT code projects the states on free atoms' orbitals, made orthogonal by Löwdin's method, and our own script averages over energy, so counts and shares are approximate.", "A shell's centre is the mean energy of the middle 80% of its filled states, over all its element's atoms, and its marks are the means around their 10% and 90% points. Its count includes its share of the bonds, so a formally empty shell has one too.", "Energies are from the Fermi level, and states are counted down to −12 eV, or −17 for Ce 5d and Si 3p. A shell may have gaps between its marks, so its centre is a mean and needn't be a level. Weight in a distant band can pull a mark far out, and the centre too.", "Densities of states are of both spins, and are converged to about 5%, except beside narrow peaks and in dips. Those at the Fermi level are averaged over about 0.1 eV, so beside a steep edge they take in its tail.", "The rest of the states lies in shells that aren't named, such as most elements' outer s, or in no orbital, as between the atoms. Most metals' empty p shells aren't projected on, so their neighbours' counts and shares take in part of that weight.", "The d shell of Ce is wide enough to take in part of the neighbours' states, so its weight in the filled states and at the Fermi level can be too high.", "These states are calculated without spin–orbit coupling, which would split Ce 4f.", "The remaining notes are on the crystal's structure and ground state.", "r²SCAN leaves the 4f electron of trivalent Ce at the Fermi level, which can make an insulator a metal. A partly filled 4f shell has several states in r²SCAN, and a calculation can end in one that is up to 0.1 eV per atom above the lowest.", "r²SCAN can give a metal moments that are too large, or that the real one lacks, and can choose the wrong order."], "caution": "The crystal's structure or ground state is in some doubt; see the notes after the results.", "values": {"filled_shells": {"Ce 5d": {"electrons_per_atom": 2.3, "centre_eV": -2.59, "lower_mark_eV": -7.6, "upper_mark_eV": -0.3}, "Ce 4f": {"electrons_per_atom": 1.1, "centre_eV": -0.4, "lower_mark_eV": -2.2, "upper_mark_eV": -0.1}, "Pd 4d": {"electrons_per_atom": 9.2, "centre_eV": -3.73, "lower_mark_eV": -5.4, "upper_mark_eV": -1.8}, "Si 3p": {"electrons_per_atom": 2.8, "centre_eV": -3.32, "lower_mark_eV": -6.2, "upper_mark_eV": -0.6}}, "states_at_the_fermi_level_per_eV_per_atom": 0.63, "mean_states_per_eV_per_atom_in_ranges_from_the_fermi_level": {"−1.5 to 0 eV": 0.75, "−0.3 to 0 eV": 0.9, "0 to 0.3 eV": 0.57, "0 to 1.5 eV": 1.61}, "shares_at_the_fermi_level_percent": {"Ce 4f": 40, "Si 3p": 19, "Pd 4d": 18, "Ce 5d": 15, "the rest": 8}, "states_at_the_fermi_level_per_eV_per_atom_of_its_element": {"Ce 5d": 0.48, "Ce 4f": 1.24, "Pd 4d": 0.28, "Si 3p": 0.3}}, "structure": {"cell": {"a": 4.232, "c": 9.909}, "sites": [["Ce", "2a", 0, 0, 0], ["Pd", "4d", 0, 0.5, 0.25], ["Si", "4e", 0, 0, 0.3809]], "relaxed_in": "r²SCAN", "starting_structure": "a calculated one from the Materials Project"}, "ground_state": {"method": "r²SCAN", "program": "our DFT code", "energy_above_hull_meV_per_atom": 0, "magnetic_order": "antiferromagnetic"}, "notes_on_the_results": {"notes": ["Within 1.5 eV of the Fermi level the density of states, per eV and atom and averaged over about 0.1 eV, is highest (4.26) at +1.45 eV. Within 1.5 eV of the Fermi level it is lowest (0.46) at −1.05 eV.", "The remaining notes are on the crystal's structure and ground state.", "Learned potentials relaxed some other structures of this formula and put them higher, and DFT didn't calculate them, so one may still be lower."]}, "run_times": {"this_property": ["Our DFT code, r²SCAN single point with density of states (10 atoms, 294 k-points, 1,859-point k-mesh for the density of states, spin-polarised): 62 s on 16 vCPUs (AMD EPYC)."]}}